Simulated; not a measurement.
{"formula": "Co3B7O13I", "space_group": "R3c", "property": "band gap and magnetic moments under pressure", "method": {"name": "r²SCAN+U (U = 2.3 eV on Co), from cells of slightly less and more volume with the shape and atoms relaxed, at 0 K", "program": "dft", "known_error": "In our tests of r²SCAN on nine mostly stiff crystals without moments, the gap's dE/d ln V was on average 1.0 eV from the measured one and its dE/dP 7 meV per GPa, though a soft crystal's error per GPa can be many times that, and those tests say nothing of a magnet's slopes."}, "notes": ["The slopes leave out spin–orbit coupling, which can change them.", "The remaining notes are on the crystal's structure and ground state.", "In our tests on oxides, the gap in r²SCAN with a U missed measured ones by 0.5 eV on average, and was about as often too wide as too narrow.", "With spin–orbit coupling a gap in r²SCAN+U is usually too narrow, so it needn't be nearer the real one than the gap without.", "r²SCAN+U can choose the wrong magnetic order, or give one to a crystal that really has none.", "With a U, an order of the d orbitals can distort a crystal far more than it really does."], "caution": "Some of these results are doubtful; see the notes after them.", "structure": {"cell": {"a": 8.583, "c": 21.198}, "sites": [["Co", "18b", 0.0236, 0.5106, 0], ["B", "6a", 0, 0, 0.1014], ["B", "18b", 0.0026, 0.501, 0.2528], ["B", "18b", 0.1015, 0.2042, 0.4754], ["O", "6a", 0, 0, 0.4932], ["O", "18b", 0.0008, 0.1601, 0.6059], ["O", "18b", 0.0225, 0.2188, 0.9163], ["O", "18b", 0.0248, 0.4378, 0.6915], ["O", "18b", 0.0728, 0.3761, 0.134], ["I", "6a", 0, 0, 0.2573]], "relaxed_in": "r²SCAN+U (U = 2.3 eV on Co)", "starting_structure": "a measured one from the Crystallography Open Database"}, "values": {"gap_slope_with_pressure_meV_per_GPa": 1.6, "gap_slope_with_log_volume_eV": -0.24, "least_direct_gap_slope_with_log_volume_eV": -0.6, "log_moment_slope_with_log_volume": 0.04, "hydrostatic_bulk_modulus_GPa": 155}, "ground_state": {"method": "r²SCAN+U", "program": "dft", "energy_above_hull_meV_per_atom": 0, "band_gap_eV": 3.49, "band_gap_with_spin_orbit_eV": 3.36, "magnetic_order": "antiferromagnetic"}, "notes_on_the_results": {"notes": ["With 2% less and more volume (steps of 0.02 in ln V), and the shape and atoms relaxed, in the same magnetic order, the pressure changes by +3.21 and −2.98 GPa, which is a bulk modulus of 155 GPa. Each 1% of volume changes a by 0.32% and c by 0.35%.", "The r²SCAN+U gap changes by +2 meV when squeezed and by −8 meV when stretched, so dE/d ln V is −0.24 eV and dE/dP is 1.6 meV per GPa. The two sides differ, so that slope is rough.", "The least direct gap changes by +10 meV when squeezed and by −14 meV when stretched, so its dE/d ln V is −0.60 eV and its dE/dP is 3.9 meV per GPa.", "The integral of the spin density's size, which is 0.37 μB per atom, changes by −0.08% when squeezed and by +0.07% when stretched, so d ln m/d ln V is 0.04.", "A slope of under 1 eV in the volume is within the method's error, so even its sign is unsure.", "The remaining notes are on the crystal's structure and ground state.", "The crystal's relaxation began in space group F-43c with 48 atoms in the primitive cell, and didn't keep that symmetry.", "The ground state's band edges weren't searched for again with spin–orbit coupling, so its gap with that may be too wide."]}, "run_times": {"this_property": ["r²SCAN+U relaxation in a fixed cell, 7 runs (48 atoms, 108 k-points, spin-polarised): from 8.5 min (3 steps) to 16 min (5 steps) on 16 vCPUs (AMD EPYC), summing to 94 min.", "r²SCAN+U single point with band energies, 3 runs (48 atoms, 108 k-points, bands at 51 k-points, spin-polarised): 4.5 to 4.7 min each on 16 vCPUs (AMD EPYC), summing to 14 min.", "Together these used 29 vCPU-hours."]}}